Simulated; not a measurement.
{"material": "amorphous Ga₀.₅Si₀.₅O₁.₀₇N₀.₄₆ on 4H-SiC", "family": "amorphous insulators on GaN and silicon carbide", "design": {"channel": "4H-SiC", "host": "Si", "guest": "Ga", "share": 0.5, "nitrogen": 0.3}, "what": "one periodic stack of amorphous Ga₀.₅Si₀.₅O₁.₀₇N₀.₄₆ and 4H-SiC(0001), with two interfaces", "formula": "Ga24C120H24N26O57Si144", "method": "Quenched from the melt with the learned potential PET-MAD, and partly relaxed in r²SCAN with the channel's inner planes held. The barriers use this stack's line-up, HSE06 edges for the channel, and dielectric-dependent PBE0 edges for the vibrating glass. The channel is two mirrored halves, whose backs are capped with hydrogen and face each other across a gap.", "check_against_measurements": {"summary": "Barriers for holes were compared with 18 photoemission values from three groups, mostly of simple oxides on GaN. A change of insulator within one group's values was 0.63 eV off, against 1.03 eV for predicting no change, but among the metal oxides alone it was hardly better than predicting no change. Barriers for electrons failed the same check (1.6 eV off, no better than no change), and oxynitrides, the interface's own dipole and the other properties are unchecked.", "properties": {"barrier for holes": {"bar": "missed, with an error in a change of 0.63 eV, where 0.5 was allowed and predicting no change gives 1.03", "least_change_taken_as_resolved": "0.65 eV"}}, "failed": {"barrier for electrons": "an error in a change of 1.63 eV, against a bar of 0.50 and 1.60 for predicting no change"}}, "known_limit": "Against 12 measured cases on GaN and SiC, ten of this method's conduction edges were within about 0.8 eV, as often high as low. MgO's was about 3 eV too low, and that of an oxide of Al and Ti 1.5 eV too high. So a change in the barrier for electrons between insulators was no better than predicting none.", "caveats": ["By our own rule, a cell is partly crystallised if its cations' strongest Bragg peak is over half a perfect crystal's. Glassy ones have 0.15 to 0.4 of it, and some lie between.", "The hybrid's gaps of these glasses can miss those of real films by about 2 eV either way. Silica's is 9.9 eV against a measured 8.9 (Afanas'ev and Stesmans, 2000), and MgO's barriers on GaN are 2.3 eV for holes and 0.1 for electrons, against a measured 1.2 and 2.8 (Supardan and colleagues, 2019)."], "against_photoemission": "This very pair wasn't compared. In the check's SiO₂ on 4H-SiC, the insulator's conduction edge over the channel's valence edge is 0.13 eV above one group's measured value, and the barrier for holes is 0.88 eV above one group's measured value. Nitrogen moves the valence edge, and this design may miss by another amount.", "quench_ps": 13.8, "partly_crystallised": false, "strongest_bragg_peak_of_the_cations": 0.241, "barriers_ev": {"electrons": 0.077, "holes": 2.076}, "r2scan_gap_at_one_k_point_ev": 2.324, "largest_force_left_ev_angstrom": 0.046, "structure_from_learned_potential": {"lattice_angstrom": [[9.228, 5.328, 0.0], [-9.228, 5.328, 0.0], [0.0, 0.0, 46.854]], "sites_fractional": [["Si", 0.9985, 0.5002, 0.5838], ["Si", 0.1598, 0.8314, 0.5834], ["Si", 0.0103, 0.0067, 0.584], ["Si", 0.1578, 0.3329, 0.5875], ["Si", 0.3293, 0.6687, 0.5855], ["Si", 0.3347, 0.1748, 0.5852], ["Si", 0.4974, 0.5034, 0.5847], ["Si", 0.6761, 0.8371, 0.586], ["Si", 0.4971, 0.0014, 0.5843], ["Si", 0.6611, 0.3337, 0.5837], ["Si", 0.8264, 0.665, 0.5844], ["Si", 0.827, 0.1708, 0.5862], ["C", 0.1645, 0.6674, 0.5704], ["C", 0.3294, 0.0017, 0.5721], ["C", 0.1697, 0.1752, 0.5711], ["C", 0.3274, 0.5004, 0.5731], ["C", 0.5022, 0.8342, 0.5736], ["C", 0.4995, 0.3383, 0.5706], ["C", 0.6638, 0.6683, 0.5708], ["C", 0.8382, 0.0071, 0.5729], ["C", 0.6625, 0.1675, 0.5706], ["C", 0.8311, 0.5001, 0.5721], ["C", 0.9944, 0.8326, 0.5707], ["C", 0.9952, 0.3333, 0.5718], ["Si", 0.1664, 0.6663, 0.5307], ["Si", 0.3327, 0.0006, 0.5314], ["Si", 0.1675, 0.1688, 0.5312], ["Si", 0.3317, 0.4995, 0.5319], ["Si", 0.5006, 0.8331, 0.5318], ["Si", 0.4999, 0.3342, 0.5309], ["Si", 0.6662, 0.6674, 0.531], ["Si", 0.8345, 0.0017, 0.5318], ["Si", 0.666, 0.1667, 0.5308], ["Si", 0.8329, 0.4999, 0.5312], ["Si", 0.9987, 0.833, 0.5308], ["Si", 0.9992, 0.3327, 0.5314], ["C", 0.1667, 0.5, 0.5178], ["C", 0.3333, 0.8333, 0.5178], ["C", 0.1667, 1.0, 0.5178], ["C", 0.3333, 0.3333, 0.5178], ["C", 0.5, 0.6667, 0.5178], ["C", 0.5, 0.1667, 0.5178], ["C", 0.6667, 0.5, 0.5178], ["C", 0.8333, 0.8333, 0.5178], ["C", 0.6667, 1.0, 0.5178], ["C", 0.8333, 0.3333, 0.5178], ["C", 0.0, 0.6667, 0.5178], ["C", 0.0, 0.1667, 0.5178], ["Si", 0.1667, 0.5, 0.4774], ["Si", 0.3333, 0.8333, 0.4774], ["Si", 0.1667, 1.0, 0.4774], ["Si", 0.3333, 0.3333, 0.4774], ["Si", 0.5, 0.6667, 0.4774], ["Si", 0.5, 0.1667, 0.4774], ["Si", 0.6667, 0.5, 0.4774], ["Si", 0.8333, 0.8333, 0.4774], ["Si", 0.6667, 1.0, 0.4774], ["Si", 0.8333, 0.3333, 0.4774], ["Si", 0.0, 0.6667, 0.4774], ["Si", 0.0, 0.1667, 0.4774], ["C", 0.1667, 0.6667, 0.464], ["C", 0.3333, 0.0, 0.464], ["C", 0.1667, 0.1667, 0.464], ["C", 0.3333, 0.5, 0.464], ["C", 0.5, 0.8333, 0.464], ["C", 0.5, 0.3333, 0.464], ["C", 0.6667, 0.6667, 0.464], ["C", 0.8333, 0.0, 0.464], ["C", 0.6667, 0.1667, 0.464], ["C", 0.8333, 0.5, 0.464], ["C", 0.0, 0.8333, 0.464], ["C", 0.0, 0.3333, 0.464], ["Si", 0.1667, 0.6667, 0.4237], ["Si", 0.3333, 0.0, 0.4237], ["Si", 0.1667, 0.1667, 0.4237], ["Si", 0.3333, 0.5, 0.4237], ["Si", 0.5, 0.8333, 0.4237], ["Si", 0.5, 0.3333, 0.4237], ["Si", 0.6667, 0.6667, 0.4237], ["Si", 0.8333, 0.0, 0.4237], ["Si", 0.6667, 0.1667, 0.4237], ["Si", 0.8333, 0.5, 0.4237], ["Si", 0.0, 0.8333, 0.4237], ["Si", 0.0, 0.3333, 0.4237], ["C", 1.0, 0.5, 0.4104], ["C", 0.1667, 0.8333, 0.4104], ["C", 0.0, 0.0, 0.4104], ["C", 0.1667, 0.3333, 0.4104], ["C", 0.3333, 0.6667, 0.4104], ["C", 0.3333, 0.1667, 0.4104], ["C", 0.5, 0.5, 0.4104], ["C", 0.6667, 0.8333, 0.4104], ["C", 0.5, 1.0, 0.4104], ["C", 0.6667, 0.3333, 0.4104], ["C", 0.8333, 0.6667, 0.4104], ["C", 0.8333, 0.1667, 0.4104], ["Si", 1.0, 0.5, 0.3699], ["Si", 0.1667, 0.8333, 0.3699], ["Si", 0.0, 0.0, 0.3699], ["Si", 0.1667, 0.3333, 0.3699], ["Si", 0.3333, 0.6667, 0.3699], ["Si", 0.3333, 0.1667, 0.3699], ["Si", 0.5, 0.5, 0.3699], ["Si", 0.6667, 0.8333, 0.3699], ["Si", 0.5, 1.0, 0.3699], ["Si", 0.6667, 0.3333, 0.3699], ["Si", 0.8333, 0.6667, 0.3699], ["Si", 0.8333, 0.1667, 0.3699], ["C", 0.1667, 0.6667, 0.3565], ["C", 0.3333, 0.0, 0.3565], ["C", 0.1667, 0.1667, 0.3565], ["C", 0.3333, 0.5, 0.3565], ["C", 0.5, 0.8333, 0.3565], ["C", 0.5, 0.3333, 0.3565], ["C", 0.6667, 0.6667, 0.3565], ["C", 0.8333, 0.0, 0.3565], ["C", 0.6667, 0.1667, 0.3565], ["C", 0.8333, 0.5, 0.3565], ["C", 0.0, 0.8333, 0.3565], ["C", 0.0, 0.3333, 0.3565], ["H", 0.1667, 0.6667, 0.3336], ["H", 0.3333, 0.0, 0.3336], ["H", 0.1667, 0.1667, 0.3336], ["H", 0.3333, 0.5, 0.3336], ["H", 0.5, 0.8333, 0.3336], ["H", 0.5, 0.3333, 0.3336], ["H", 0.6667, 0.6667, 0.3336], ["H", 0.8333, 0.0, 0.3336], ["H", 0.6667, 0.1667, 0.3336], ["H", 0.8333, 0.5, 0.3336], ["H", 0.0, 0.8333, 0.3336], ["H", 0.0, 0.3333, 0.3336], ["Si", 0.9986, 0.502, 0.0023], ["Si", 0.1711, 0.8365, 0.9983], ["Si", 0.0055, 0.0055, 0.9977], ["Si", 0.1711, 0.3368, 0.001], ["Si", 0.3324, 0.6699, 0.9989], ["Si", 0.3422, 0.1703, 0.999], ["Si", 0.5055, 0.5044, 0.0006], ["Si", 0.6713, 0.8332, 0.9999], ["Si", 0.5097, 0.0007, 0.0007], ["Si", 0.6668, 0.3309, 0.9979], ["Si", 0.8346, 0.666, 0.0016], ["Si", 0.8424, 0.1713, 0.9982], ["C", 0.1681, 0.6705, 0.0133], ["C", 0.3383, 0.0018, 0.0125], ["C", 0.1728, 0.1692, 0.0125], ["C", 0.3358, 0.5033, 0.0128], ["C", 0.5025, 0.8307, 0.0133], ["C", 0.5036, 0.3352, 0.0129], ["C", 0.6702, 0.6686, 0.015], ["C", 0.8382, 0.0028, 0.0121], ["C", 0.6745, 0.1693, 0.0129], ["C", 0.8304, 0.4976, 0.0141], ["C", 0.0046, 0.8374, 0.0118], ["C", 0.0049, 0.3364, 0.014], ["Si", 0.1674, 0.6679, 0.0537], ["Si", 0.3337, 0.0001, 0.0532], ["Si", 0.1678, 0.1668, 0.0533], ["Si", 0.3336, 0.5008, 0.0536], ["Si", 0.5003, 0.8323, 0.0536], ["Si", 0.5008, 0.3333, 0.0534], ["Si", 0.6671, 0.6669, 0.0543], ["Si", 0.8341, 0.0005, 0.053], ["Si", 0.6685, 0.1674, 0.0532], ["Si", 0.8316, 0.4987, 0.054], ["Si", 0.0012, 0.8346, 0.0531], ["Si", 0.0005, 0.3333, 0.054], ["C", 0.1667, 0.5, 0.0671], ["C", 0.3333, 0.8333, 0.0671], ["C", 0.1667, 1.0, 0.0671], ["C", 0.3333, 0.3333, 0.0671], ["C", 0.5, 0.6667, 0.0671], ["C", 0.5, 0.1667, 0.0671], ["C", 0.6667, 0.5, 0.0671], ["C", 0.8333, 0.8333, 0.0671], ["C", 0.6667, 1.0, 0.0671], ["C", 0.8333, 0.3333, 0.0671], ["C", 0.0, 0.6667, 0.0671], ["C", 0.0, 0.1667, 0.0671], ["Si", 0.1667, 0.5, 0.1075], ["Si", 0.3333, 0.8333, 0.1075], ["Si", 0.1667, 1.0, 0.1075], ["Si", 0.3333, 0.3333, 0.1075], ["Si", 0.5, 0.6667, 0.1075], ["Si", 0.5, 0.1667, 0.1075], ["Si", 0.6667, 0.5, 0.1075], ["Si", 0.8333, 0.8333, 0.1075], ["Si", 0.6667, 1.0, 0.1075], ["Si", 0.8333, 0.3333, 0.1075], ["Si", 0.0, 0.6667, 0.1075], ["Si", 0.0, 0.1667, 0.1075], ["C", 0.1667, 0.6667, 0.1209], ["C", 0.3333, 0.0, 0.1209], ["C", 0.1667, 0.1667, 0.1209], ["C", 0.3333, 0.5, 0.1209], ["C", 0.5, 0.8333, 0.1209], ["C", 0.5, 0.3333, 0.1209], ["C", 0.6667, 0.6667, 0.1209], ["C", 0.8333, 0.0, 0.1209], ["C", 0.6667, 0.1667, 0.1209], ["C", 0.8333, 0.5, 0.1209], ["C", 0.0, 0.8333, 0.1209], ["C", 0.0, 0.3333, 0.1209], ["Si", 0.1667, 0.6667, 0.1612], ["Si", 0.3333, 0.0, 0.1612], ["Si", 0.1667, 0.1667, 0.1612], ["Si", 0.3333, 0.5, 0.1612], ["Si", 0.5, 0.8333, 0.1612], ["Si", 0.5, 0.3333, 0.1612], ["Si", 0.6667, 0.6667, 0.1612], ["Si", 0.8333, 0.0, 0.1612], ["Si", 0.6667, 0.1667, 0.1612], ["Si", 0.8333, 0.5, 0.1612], ["Si", 0.0, 0.8333, 0.1612], ["Si", 0.0, 0.3333, 0.1612], ["C", 1.0, 0.5, 0.1745], ["C", 0.1667, 0.8333, 0.1745], ["C", 0.0, 0.0, 0.1745], ["C", 0.1667, 0.3333, 0.1745], ["C", 0.3333, 0.6667, 0.1745], ["C", 0.3333, 0.1667, 0.1745], ["C", 0.5, 0.5, 0.1745], ["C", 0.6667, 0.8333, 0.1745], ["C", 0.5, 1.0, 0.1745], ["C", 0.6667, 0.3333, 0.1745], ["C", 0.8333, 0.6667, 0.1745], ["C", 0.8333, 0.1667, 0.1745], ["Si", 1.0, 0.5, 0.215], ["Si", 0.1667, 0.8333, 0.215], ["Si", 0.0, 0.0, 0.215], ["Si", 0.1667, 0.3333, 0.215], ["Si", 0.3333, 0.6667, 0.215], ["Si", 0.3333, 0.1667, 0.215], ["Si", 0.5, 0.5, 0.215], ["Si", 0.6667, 0.8333, 0.215], ["Si", 0.5, 1.0, 0.215], ["Si", 0.6667, 0.3333, 0.215], ["Si", 0.8333, 0.6667, 0.215], ["Si", 0.8333, 0.1667, 0.215], ["C", 0.1667, 0.6667, 0.2284], ["C", 0.3333, 0.0, 0.2284], ["C", 0.1667, 0.1667, 0.2284], ["C", 0.3333, 0.5, 0.2284], ["C", 0.5, 0.8333, 0.2284], ["C", 0.5, 0.3333, 0.2284], ["C", 0.6667, 0.6667, 0.2284], ["C", 0.8333, 0.0, 0.2284], ["C", 0.6667, 0.1667, 0.2284], ["C", 0.8333, 0.5, 0.2284], ["C", 0.0, 0.8333, 0.2284], ["C", 0.0, 0.3333, 0.2284], ["H", 0.1667, 0.6667, 0.2513], ["H", 0.3333, 0.0, 0.2513], ["H", 0.1667, 0.1667, 0.2513], ["H", 0.3333, 0.5, 0.2513], ["H", 0.5, 0.8333, 0.2513], ["H", 0.5, 0.3333, 0.2513], ["H", 0.6667, 0.6667, 0.2513], ["H", 0.8333, 0.0, 0.2513], ["H", 0.6667, 0.1667, 0.2513], ["H", 0.8333, 0.5, 0.2513], ["H", 0.0, 0.8333, 0.2513], ["H", 0.0, 0.3333, 0.2513], ["O", 0.3266, 0.8395, 0.7003], ["O", 0.9456, 0.3056, 0.867], ["O", 0.1671, 0.0508, 0.7145], ["Si", 0.7024, 0.7805, 0.7006], ["O", 0.5012, 0.3276, 0.9159], ["Si", 0.5048, 0.2248, 0.941], ["N", 0.9645, 0.862, 0.8073], ["O", 0.1101, 0.5939, 0.7219], ["Si", 0.1758, 0.4982, 0.7361], ["O", 0.3311, 0.244, 0.7515], ["Si", 0.3126, 0.6758, 0.7891], ["O", 0.3594, 0.1719, 0.9632], ["N", 0.9139, 0.5826, 0.8237], ["O", 0.7418, 0.8326, 0.7715], ["O", 0.8315, 0.6294, 0.7726], ["O", 0.443, 0.0651, 0.9229], ["O", 0.2294, 0.9917, 0.6625], ["Si", 0.0229, 0.1873, 0.9484], ["N", 0.498, 0.3771, 0.6799], ["Si", 0.7827, 0.7623, 0.6407], ["Si", 0.016, 0.8979, 0.7172], ["Si", 0.3885, 0.9359, 0.778], ["Ga", 0.0336, 0.3266, 0.7795], ["Ga", 0.4669, 0.3519, 0.6407], ["O", 0.1332, 0.6484, 0.6662], ["O", 0.0233, 0.4756, 0.9189], ["N", 0.8174, 0.7088, 0.8672], ["Si", 0.7859, 0.2806, 0.878], ["Ga", 0.444, 0.7633, 0.7248], ["Ga", 0.4996, 0.0788, 0.8371], ["O", 0.06, 0.0144, 0.6173], ["Si", 0.7335, 0.7667, 0.8915], ["O", 0.5124, 0.0201, 0.6192], ["N", 0.3347, 0.5522, 0.7184], ["N", 0.5387, 0.0691, 0.7967], ["Si", 0.8956, 0.6036, 0.8599], ["N", 0.0267, 0.0357, 0.9605], ["O", 0.1751, 0.337, 0.9643], ["O", 0.0424, 0.7755, 0.7029], ["O", 0.4365, 0.1781, 0.8609], ["O", 0.7059, 0.6707, 0.9198], ["Ga", 0.6034, 0.8365, 0.7946], ["O", 0.1303, 0.3237, 0.6223], ["N", 0.4411, 0.8157, 0.7638], ["O", 0.348, 0.1929, 0.6196], ["N", 0.1629, 0.0096, 0.9016], ["O", 0.6431, 0.3159, 0.6196], ["Si", 0.1004, 0.9214, 0.6397], ["Ga", 0.1378, 0.9706, 0.9408], ["O", 0.7164, 0.8405, 0.6201], ["O", 0.3168, 0.9904, 0.7542], ["N", 0.438, 0.6801, 0.8117], ["O", 0.8728, 0.8964, 0.7062], ["O", 0.5005, 0.5061, 0.6193], ["Si", 0.7042, 0.2144, 0.7833], ["O", 0.6803, 0.8142, 0.9651], ["O", 0.5251, 0.9938, 0.9667], ["O", 0.2695, 0.1171, 0.8054], ["Ga", 0.8469, 0.1269, 0.8384], ["O", 0.8575, 0.2295, 0.8003], ["O", 0.4458, 0.1489, 0.7114], ["Si", 0.2385, 0.7314, 0.8761], ["Ga", 0.0708, 0.7527, 0.81], ["N", 0.7169, 0.9181, 0.8299], ["Ga", 0.3509, 0.5169, 0.9486], ["N", 0.8786, 0.1935, 0.9619], ["N", 0.1779, 0.8352, 0.9603], ["O", 0.2575, 0.7688, 0.9112], ["O", 0.0218, 0.1138, 0.8484], ["Ga", 0.3924, 0.0082, 0.6777], ["O", 0.6785, 0.7125, 0.6681], ["N", 0.6806, 0.1277, 0.8564], ["Si", 0.6779, 0.6667, 0.9534], ["Ga", 0.9734, 0.2985, 0.6444], ["Si", 0.5822, 0.2847, 0.6918], ["Ga", 0.7955, 0.7893, 0.8334], ["Si", 0.7694, 0.5289, 0.8013], ["O", 0.0161, 0.5101, 0.6197], ["N", 0.38, 0.8993, 0.8627], ["O", 0.7394, 0.2058, 0.7504], ["O", 0.8349, 0.9415, 0.8937], ["O", 0.7844, 0.4349, 0.8711], ["N", 0.1387, 0.8076, 0.6198], ["Si", 0.2903, 0.2503, 0.785], ["Ga", 0.3734, 0.8807, 0.9441], ["O", 0.4052, 0.4063, 0.794], ["N", 0.66, 0.3132, 0.9612], ["N", 0.5773, 0.1595, 0.6673], ["N", 0.3142, 0.6666, 0.9612], ["N", 0.4348, 0.464, 0.8607], ["Si", 0.6423, 0.169, 0.6339], ["Ga", 0.4649, 0.4954, 0.7053], ["O", 0.0705, 0.6939, 0.8687], ["O", 0.3249, 0.4818, 0.9105], ["O", 0.6947, 0.3584, 0.7931], ["O", 0.3017, 0.6745, 0.6204], ["Ga", 0.8365, 0.3315, 0.9439], ["N", 0.1848, 0.52, 0.773], ["Si", 0.3115, 0.1074, 0.7335], ["O", 0.6359, 0.6368, 0.7203], ["Ga", 0.1075, 0.4152, 0.8923], ["O", 0.0, 0.879, 0.7513], ["N", 0.5154, 0.5237, 0.964], ["O", 0.6086, 0.861, 0.7044], ["Ga", 0.579, 0.9041, 0.863], ["O", 0.9801, 0.5046, 0.9679], ["O", 0.1143, 0.2105, 0.788], ["Ga", 0.0301, 0.0617, 0.8887], ["Si", 0.1521, 0.6646, 0.6323], ["Si", 0.151, 0.715, 0.6978], ["O", 0.0556, 0.2205, 0.9135], ["O", 0.6697, 0.5928, 0.8155], ["Ga", 0.4917, 0.3517, 0.8788], ["O", 0.8168, 0.6616, 0.9668], ["N", 0.2507, 0.798, 0.7981], ["O", 0.7355, 0.372, 0.707], ["O", 0.8044, 0.6525, 0.6192], ["Ga", 0.4681, 0.5302, 0.8232], ["Ga", 0.8541, 0.2963, 0.716], ["Ga", 0.0825, 0.0597, 0.8164], ["O", 0.7456, 0.2429, 0.9104], ["N", 0.2508, 0.5815, 0.8694], ["Ga", 0.3364, 0.0262, 0.8885], ["O", 0.943, 0.2988, 0.6818], ["Ga", 0.1292, 0.6339, 0.9433], ["Si", 0.8718, 0.7998, 0.774], ["N", 0.5621, 0.7443, 0.8833], ["Si", 0.403, 0.5787, 0.8812], ["O", 0.0264, 0.3323, 0.7377], ["O", 0.9432, 0.8445, 0.6554], ["N", 0.8048, 0.1858, 0.6229]]}, "structure_after_r2scan": {"lattice_angstrom": [[9.228, 5.328, 0.0], [-9.228, 5.328, 0.0], [0.0, 0.0, 46.854]], "sites_fractional": [["Si", 0.9978, 0.4979, 0.5839], ["Si", 0.1597, 0.8291, 0.5835], ["Si", 0.0096, 0.0036, 0.5843], ["Si", 0.1573, 0.3298, 0.5874], ["Si", 0.3288, 0.6662, 0.5856], ["Si", 0.3339, 0.1716, 0.5853], ["Si", 0.497, 0.5008, 0.5851], ["Si", 0.6756, 0.8345, 0.586], ["Si", 0.4964, 0.9985, 0.5842], ["Si", 0.6607, 0.3312, 0.5839], ["Si", 0.8261, 0.6626, 0.5844], ["Si", 0.8266, 0.1677, 0.586], ["C", 0.1642, 0.6653, 0.5705], ["C", 0.3292, 0.9992, 0.5721], ["C", 0.1687, 0.1721, 0.5713], ["C", 0.3274, 0.4984, 0.5734], ["C", 0.5017, 0.8318, 0.5736], ["C", 0.4991, 0.3358, 0.5709], ["C", 0.6632, 0.6659, 0.5709], ["C", 0.8376, 0.0045, 0.573], ["C", 0.662, 0.1653, 0.5707], ["C", 0.8305, 0.4978, 0.5722], ["C", 0.9942, 0.8303, 0.5708], ["C", 0.9949, 0.3312, 0.5718], ["Si", 0.1663, 0.6662, 0.5307], ["Si", 0.3325, 0.0002, 0.5314], ["Si", 0.1673, 0.1685, 0.5313], ["Si", 0.3317, 0.4992, 0.532], ["Si", 0.5005, 0.8325, 0.5319], ["Si", 0.4997, 0.3337, 0.531], ["Si", 0.6658, 0.6666, 0.5311], ["Si", 0.8345, 0.0012, 0.5318], ["Si", 0.6661, 0.1666, 0.5309], ["Si", 0.8327, 0.4995, 0.5312], ["Si", 0.9986, 0.8327, 0.5309], ["Si", 0.9992, 0.3324, 0.5314], ["C", 0.1667, 0.5, 0.5178], ["C", 0.3333, 0.8333, 0.5178], ["C", 0.1667, 1.0, 0.5178], ["C", 0.3333, 0.3333, 0.5178], ["C", 0.5, 0.6667, 0.5178], ["C", 0.5, 0.1667, 0.5178], ["C", 0.6667, 0.5, 0.5178], ["C", 0.8333, 0.8333, 0.5178], ["C", 0.6667, 1.0, 0.5178], ["C", 0.8333, 0.3333, 0.5178], ["C", 0.0, 0.6667, 0.5178], ["C", 0.0, 0.1667, 0.5178], ["Si", 0.1667, 0.5, 0.4774], ["Si", 0.3333, 0.8333, 0.4774], ["Si", 0.1667, 1.0, 0.4774], ["Si", 0.3333, 0.3333, 0.4774], ["Si", 0.5, 0.6667, 0.4774], ["Si", 0.5, 0.1667, 0.4774], ["Si", 0.6667, 0.5, 0.4774], ["Si", 0.8333, 0.8333, 0.4774], ["Si", 0.6667, 1.0, 0.4774], ["Si", 0.8333, 0.3333, 0.4774], ["Si", 0.0, 0.6667, 0.4774], ["Si", 0.0, 0.1667, 0.4774], ["C", 0.1667, 0.6667, 0.464], ["C", 0.3333, 0.0, 0.464], ["C", 0.1667, 0.1667, 0.464], ["C", 0.3333, 0.5, 0.464], ["C", 0.5, 0.8333, 0.464], ["C", 0.5, 0.3333, 0.464], ["C", 0.6667, 0.6667, 0.464], ["C", 0.8333, 0.0, 0.464], ["C", 0.6667, 0.1667, 0.464], ["C", 0.8333, 0.5, 0.464], ["C", 0.0, 0.8333, 0.464], ["C", 0.0, 0.3333, 0.464], ["Si", 0.1667, 0.6667, 0.4237], ["Si", 0.3333, 0.0, 0.4237], ["Si", 0.1667, 0.1667, 0.4237], ["Si", 0.3333, 0.5, 0.4237], ["Si", 0.5, 0.8333, 0.4237], ["Si", 0.5, 0.3333, 0.4237], ["Si", 0.6667, 0.6667, 0.4237], ["Si", 0.8333, 0.0, 0.4237], ["Si", 0.6667, 0.1667, 0.4237], ["Si", 0.8333, 0.5, 0.4237], ["Si", 0.0, 0.8333, 0.4237], ["Si", 0.0, 0.3333, 0.4237], ["C", 1.0, 0.5, 0.4104], ["C", 0.1667, 0.8333, 0.4104], ["C", 0.0, 0.0, 0.4104], ["C", 0.1667, 0.3333, 0.4104], ["C", 0.3333, 0.6667, 0.4104], ["C", 0.3333, 0.1667, 0.4104], ["C", 0.5, 0.5, 0.4104], ["C", 0.6667, 0.8333, 0.4104], ["C", 0.5, 1.0, 0.4104], ["C", 0.6667, 0.3333, 0.4104], ["C", 0.8333, 0.6667, 0.4104], ["C", 0.8333, 0.1667, 0.4104], ["Si", 1.0, 0.5, 0.3699], ["Si", 0.1667, 0.8333, 0.3699], ["Si", 0.0, 0.0, 0.3699], ["Si", 0.1667, 0.3333, 0.3699], ["Si", 0.3333, 0.6667, 0.3699], ["Si", 0.3333, 0.1667, 0.3699], ["Si", 0.5, 0.5, 0.3699], ["Si", 0.6667, 0.8333, 0.3699], ["Si", 0.5, 1.0, 0.3699], ["Si", 0.6667, 0.3333, 0.3699], ["Si", 0.8333, 0.6667, 0.3699], ["Si", 0.8333, 0.1667, 0.3699], ["C", 0.1667, 0.6667, 0.3565], ["C", 0.3333, 0.0, 0.3565], ["C", 0.1667, 0.1667, 0.3565], ["C", 0.3333, 0.5, 0.3565], ["C", 0.5, 0.8333, 0.3565], ["C", 0.5, 0.3333, 0.3565], ["C", 0.6667, 0.6667, 0.3565], ["C", 0.8333, 0.0, 0.3565], ["C", 0.6667, 0.1667, 0.3565], ["C", 0.8333, 0.5, 0.3565], ["C", 0.0, 0.8333, 0.3565], ["C", 0.0, 0.3333, 0.3565], ["H", 0.1667, 0.6667, 0.3336], ["H", 0.3333, 0.0, 0.3336], ["H", 0.1667, 0.1667, 0.3336], ["H", 0.3333, 0.5, 0.3336], ["H", 0.5, 0.8333, 0.3336], ["H", 0.5, 0.3333, 0.3336], ["H", 0.6667, 0.6667, 0.3336], ["H", 0.8333, 0.0, 0.3336], ["H", 0.6667, 0.1667, 0.3336], ["H", 0.8333, 0.5, 0.3336], ["H", 0.0, 0.8333, 0.3336], ["H", 0.0, 0.3333, 0.3336], ["Si", 0.9962, 0.4996, 0.0023], ["Si", 0.169, 0.8337, 0.9985], ["Si", 0.0034, 0.0029, 0.9979], ["Si", 0.169, 0.3343, 0.0012], ["Si", 0.3302, 0.6671, 0.999], ["Si", 0.3401, 0.1679, 0.9993], ["Si", 0.5034, 0.5021, 0.0007], ["Si", 0.6694, 0.8314, 0.0001], ["Si", 0.5075, 0.9984, 0.0008], ["Si", 0.6649, 0.3282, 0.998], ["Si", 0.8328, 0.6642, 0.0016], ["Si", 0.8403, 0.1689, 0.9984], ["C", 0.1661, 0.6678, 0.0134], ["C", 0.3367, 0.9999, 0.0127], ["C", 0.1709, 0.1672, 0.0126], ["C", 0.3341, 0.5011, 0.0129], ["C", 0.5008, 0.8289, 0.0133], ["C", 0.502, 0.3335, 0.0129], ["C", 0.6686, 0.6668, 0.015], ["C", 0.8362, 0.0006, 0.0122], ["C", 0.6724, 0.1671, 0.013], ["C", 0.8289, 0.4962, 0.0141], ["C", 0.0026, 0.8351, 0.0118], ["C", 0.0033, 0.3349, 0.014], ["Si", 0.1669, 0.6674, 0.0537], ["Si", 0.3336, 0.9999, 0.0533], ["Si", 0.1676, 0.1665, 0.0534], ["Si", 0.3333, 0.5004, 0.0536], ["Si", 0.5, 0.8319, 0.0536], ["Si", 0.5007, 0.3332, 0.0534], ["Si", 0.6667, 0.6666, 0.0543], ["Si", 0.8338, 0.0002, 0.0531], ["Si", 0.6683, 0.1671, 0.0533], ["Si", 0.8313, 0.4985, 0.054], ["Si", 0.0007, 0.8342, 0.0531], ["Si", 0.0003, 0.3333, 0.0539], ["C", 0.1667, 0.5, 0.0671], ["C", 0.3333, 0.8333, 0.0671], ["C", 0.1667, 1.0, 0.0671], ["C", 0.3333, 0.3333, 0.0671], ["C", 0.5, 0.6667, 0.0671], ["C", 0.5, 0.1667, 0.0671], ["C", 0.6667, 0.5, 0.0671], ["C", 0.8333, 0.8333, 0.0671], ["C", 0.6667, 1.0, 0.0671], ["C", 0.8333, 0.3333, 0.0671], ["C", 0.0, 0.6667, 0.0671], ["C", 0.0, 0.1667, 0.0671], ["Si", 0.1667, 0.5, 0.1075], ["Si", 0.3333, 0.8333, 0.1075], ["Si", 0.1667, 1.0, 0.1075], ["Si", 0.3333, 0.3333, 0.1075], ["Si", 0.5, 0.6667, 0.1075], ["Si", 0.5, 0.1667, 0.1075], ["Si", 0.6667, 0.5, 0.1075], ["Si", 0.8333, 0.8333, 0.1075], ["Si", 0.6667, 1.0, 0.1075], ["Si", 0.8333, 0.3333, 0.1075], ["Si", 0.0, 0.6667, 0.1075], ["Si", 0.0, 0.1667, 0.1075], ["C", 0.1667, 0.6667, 0.1209], ["C", 0.3333, 0.0, 0.1209], ["C", 0.1667, 0.1667, 0.1209], ["C", 0.3333, 0.5, 0.1209], ["C", 0.5, 0.8333, 0.1209], ["C", 0.5, 0.3333, 0.1209], ["C", 0.6667, 0.6667, 0.1209], ["C", 0.8333, 0.0, 0.1209], ["C", 0.6667, 0.1667, 0.1209], ["C", 0.8333, 0.5, 0.1209], ["C", 0.0, 0.8333, 0.1209], ["C", 0.0, 0.3333, 0.1209], ["Si", 0.1667, 0.6667, 0.1612], ["Si", 0.3333, 0.0, 0.1612], ["Si", 0.1667, 0.1667, 0.1612], ["Si", 0.3333, 0.5, 0.1612], ["Si", 0.5, 0.8333, 0.1612], ["Si", 0.5, 0.3333, 0.1612], ["Si", 0.6667, 0.6667, 0.1612], ["Si", 0.8333, 0.0, 0.1612], ["Si", 0.6667, 0.1667, 0.1612], ["Si", 0.8333, 0.5, 0.1612], ["Si", 0.0, 0.8333, 0.1612], ["Si", 0.0, 0.3333, 0.1612], ["C", 1.0, 0.5, 0.1745], ["C", 0.1667, 0.8333, 0.1745], ["C", 0.0, 0.0, 0.1745], ["C", 0.1667, 0.3333, 0.1745], ["C", 0.3333, 0.6667, 0.1745], ["C", 0.3333, 0.1667, 0.1745], ["C", 0.5, 0.5, 0.1745], ["C", 0.6667, 0.8333, 0.1745], ["C", 0.5, 1.0, 0.1745], ["C", 0.6667, 0.3333, 0.1745], ["C", 0.8333, 0.6667, 0.1745], ["C", 0.8333, 0.1667, 0.1745], ["Si", 1.0, 0.5, 0.215], ["Si", 0.1667, 0.8333, 0.215], ["Si", 0.0, 0.0, 0.215], ["Si", 0.1667, 0.3333, 0.215], ["Si", 0.3333, 0.6667, 0.215], ["Si", 0.3333, 0.1667, 0.215], ["Si", 0.5, 0.5, 0.215], ["Si", 0.6667, 0.8333, 0.215], ["Si", 0.5, 1.0, 0.215], ["Si", 0.6667, 0.3333, 0.215], ["Si", 0.8333, 0.6667, 0.215], ["Si", 0.8333, 0.1667, 0.215], ["C", 0.1667, 0.6667, 0.2284], ["C", 0.3333, 0.0, 0.2284], ["C", 0.1667, 0.1667, 0.2284], ["C", 0.3333, 0.5, 0.2284], ["C", 0.5, 0.8333, 0.2284], ["C", 0.5, 0.3333, 0.2284], ["C", 0.6667, 0.6667, 0.2284], ["C", 0.8333, 0.0, 0.2284], ["C", 0.6667, 0.1667, 0.2284], ["C", 0.8333, 0.5, 0.2284], ["C", 0.0, 0.8333, 0.2284], ["C", 0.0, 0.3333, 0.2284], ["H", 0.1667, 0.6667, 0.2513], ["H", 0.3333, 0.0, 0.2513], ["H", 0.1667, 0.1667, 0.2513], ["H", 0.3333, 0.5, 0.2513], ["H", 0.5, 0.8333, 0.2513], ["H", 0.5, 0.3333, 0.2513], ["H", 0.6667, 0.6667, 0.2513], ["H", 0.8333, 0.0, 0.2513], ["H", 0.6667, 0.1667, 0.2513], ["H", 0.8333, 0.5, 0.2513], ["H", 0.0, 0.8333, 0.2513], ["H", 0.0, 0.3333, 0.2513], ["O", 0.3262, 0.8315, 0.7006], ["O", 0.9412, 0.2957, 0.8672], ["O", 0.1671, 0.0433, 0.7147], ["Si", 0.7021, 0.7723, 0.7008], ["O", 0.4966, 0.3211, 0.9162], ["Si", 0.5011, 0.2186, 0.9412], ["N", 0.9613, 0.8529, 0.8077], ["O", 0.1115, 0.5863, 0.7221], ["Si", 0.1748, 0.488, 0.7359], ["O", 0.3298, 0.2323, 0.7521], ["Si", 0.3096, 0.6646, 0.789], ["O", 0.3559, 0.1673, 0.9634], ["N", 0.9102, 0.5735, 0.824], ["O", 0.7411, 0.8236, 0.7714], ["O", 0.8345, 0.6236, 0.7727], ["O", 0.4371, 0.0583, 0.9231], ["O", 0.2265, 0.9837, 0.6634], ["Si", 0.0203, 0.1833, 0.9485], ["N", 0.4991, 0.3688, 0.6798], ["Si", 0.7824, 0.7585, 0.6406], ["Si", 0.0159, 0.8912, 0.7176], ["Si", 0.3864, 0.9258, 0.778], ["Ga", 0.0298, 0.3152, 0.7791], ["Ga", 0.4711, 0.3456, 0.6403], ["O", 0.1319, 0.6423, 0.6664], ["O", 0.0189, 0.4695, 0.919], ["N", 0.8113, 0.6994, 0.8672], ["Si", 0.7816, 0.2716, 0.8779], ["Ga", 0.4422, 0.7539, 0.7247], ["Ga", 0.4947, 0.0713, 0.837], ["O", 0.0593, 0.0099, 0.6176], ["Si", 0.7275, 0.759, 0.8912], ["O", 0.5112, 0.015, 0.6191], ["N", 0.3351, 0.5429, 0.7187], ["N", 0.5356, 0.0608, 0.7966], ["Si", 0.8907, 0.5947, 0.86], ["N", 0.0246, 0.0324, 0.9607], ["O", 0.1723, 0.3337, 0.9643], ["O", 0.0412, 0.7666, 0.7041], ["O", 0.4325, 0.1702, 0.8612], ["O", 0.7011, 0.6667, 0.9198], ["Ga", 0.6001, 0.8239, 0.7942], ["O", 0.1295, 0.3175, 0.6223], ["N", 0.4389, 0.8049, 0.764], ["O", 0.3463, 0.1866, 0.6199], ["N", 0.1599, 0.0051, 0.9019], ["O", 0.6412, 0.3106, 0.62], ["Si", 0.0996, 0.9168, 0.6399], ["Ga", 0.1397, 0.971, 0.9414], ["O", 0.7168, 0.8376, 0.6202], ["O", 0.3143, 0.9787, 0.754], ["N", 0.4346, 0.6679, 0.8115], ["O", 0.8721, 0.8883, 0.7067], ["O", 0.5005, 0.5009, 0.6198], ["Si", 0.7016, 0.2044, 0.7832], ["O", 0.6778, 0.8119, 0.9652], ["O", 0.5211, 0.9899, 0.9667], ["O", 0.2652, 0.1048, 0.8059], ["Ga", 0.8406, 0.1158, 0.8384], ["O", 0.8545, 0.2196, 0.8003], ["O", 0.447, 0.1414, 0.7118], ["Si", 0.2331, 0.7237, 0.8763], ["Ga", 0.0675, 0.7425, 0.8098], ["N", 0.7111, 0.9075, 0.8295], ["Ga", 0.3479, 0.5128, 0.9484], ["N", 0.8769, 0.1904, 0.9621], ["N", 0.1763, 0.8318, 0.9604], ["O", 0.2531, 0.7627, 0.9112], ["O", 0.0159, 0.1026, 0.8486], ["Ga", 0.3913, 0.9995, 0.6773], ["O", 0.6781, 0.7075, 0.6681], ["N", 0.6762, 0.1193, 0.8562], ["Si", 0.6746, 0.6643, 0.9535], ["Ga", 0.9728, 0.2888, 0.6442], ["Si", 0.5824, 0.2761, 0.6918], ["Ga", 0.7905, 0.7794, 0.8332], ["Si", 0.7679, 0.5204, 0.801], ["O", 0.0148, 0.5068, 0.6198], ["N", 0.3755, 0.8914, 0.8628], ["O", 0.7394, 0.1955, 0.7504], ["O", 0.8289, 0.9341, 0.8931], ["O", 0.7813, 0.4262, 0.8711], ["N", 0.1382, 0.8035, 0.6201], ["Si", 0.287, 0.238, 0.7853], ["Ga", 0.3694, 0.8732, 0.9446], ["O", 0.4035, 0.3925, 0.7946], ["N", 0.6565, 0.3079, 0.9612], ["N", 0.5761, 0.1509, 0.6673], ["N", 0.3105, 0.6617, 0.9611], ["N", 0.4301, 0.4567, 0.8608], ["Si", 0.6414, 0.1627, 0.6338], ["Ga", 0.4656, 0.4878, 0.7047], ["O", 0.0652, 0.6867, 0.869], ["O", 0.3211, 0.4754, 0.9106], ["O", 0.695, 0.3506, 0.7925], ["O", 0.3004, 0.6698, 0.6206], ["Ga", 0.8328, 0.3261, 0.9439], ["N", 0.1823, 0.5083, 0.7729], ["Si", 0.3116, 0.098, 0.7335], ["O", 0.6357, 0.6279, 0.7201], ["Ga", 0.1015, 0.4072, 0.8925], ["O", 0.0012, 0.8756, 0.7519], ["N", 0.5125, 0.522, 0.9641], ["O", 0.6091, 0.8533, 0.7052], ["Ga", 0.5731, 0.8951, 0.8626], ["O", 0.9756, 0.5012, 0.9679], ["O", 0.1119, 0.2006, 0.7883], ["Ga", 0.0245, 0.0533, 0.889], ["Si", 0.151, 0.66, 0.6324], ["Si", 0.1504, 0.7077, 0.698], ["O", 0.0513, 0.2136, 0.9136], ["O", 0.6666, 0.5824, 0.8152], ["Ga", 0.4804, 0.3412, 0.8793], ["O", 0.8139, 0.66, 0.9668], ["N", 0.2482, 0.7876, 0.7981], ["O", 0.7363, 0.3614, 0.707], ["O", 0.8044, 0.6492, 0.6193], ["Ga", 0.4654, 0.5195, 0.8232], ["Ga", 0.8533, 0.2843, 0.7156], ["Ga", 0.0781, 0.05, 0.8166], ["O", 0.7417, 0.2348, 0.9103], ["N", 0.2446, 0.5737, 0.8696], ["Ga", 0.3317, 0.0174, 0.8887], ["O", 0.9439, 0.2888, 0.6818], ["Ga", 0.1248, 0.6286, 0.9435], ["Si", 0.8722, 0.7932, 0.7743], ["N", 0.5563, 0.7363, 0.8831], ["Si", 0.3972, 0.571, 0.881], ["O", 0.0254, 0.3219, 0.7374], ["O", 0.9423, 0.8402, 0.6557], ["N", 0.804, 0.1815, 0.6229]]}, "definitions": "The barrier for holes is the channel's valence edge less the insulator's, and that for electrons is the insulator's conduction edge less the channel's. By our own rule, the glass's valence edge passes over one filled level for every 20 anions, which in oxides usually puts it 0.2 to 0.7 eV under the highest, and with nitrogen can put it further. Its conduction edge passes over up to as many empty levels that are spread over fewer than ten atoms.", "run_times": ["r²SCAN and HSE06 on the channel's crystal (8 atoms): 8 s on 16 vCPUs (Intel Xeon).", "melt, quench and vibrations of the glass with PET-MAD, 6 runs (126 atoms): 2,041 to 3,072 s each on 4 vCPUs (AMD EPYC).", "r²SCAN relaxation of the glass in the DFT code, 6 runs (126 atoms): 145 to 223 s each on 16 vCPUs (AMD EPYC).", "levels of the glass in the DFT code, once with HSE06 and twice with dielectric-dependent PBE0, 6 runs (126 atoms): 369 to 1,123 s each on 16 vCPUs (AMD EPYC, Intel Xeon).", "melt and quench of the insulator on the channel with PET-MAD, 10 runs (299 atoms): 1,164 to 3,188 s each on 16 vCPUs (AMD EPYC).", "r²SCAN relaxation of the stack in the DFT code, 10 runs (395 atoms): 195 to 670 s each on 16 vCPUs (AMD EPYC, Intel Xeon)."]}